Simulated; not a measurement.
{"formula": "Rb2SnSi3O9", "space_group": "P6_3/m", "property": "pair of antisites", "of": {"defect": "Si and Sn on each other's sites", "charge": 0}, "method": {"name": "r²SCAN supercell, relaxed in a fixed cell", "program": "dft", "known_error": "It wasn't checked against measurement; in our tests larger cells changed it by up to 0.52 eV, and may change it by more where the two atoms aren't neighbours or leave their sites."}, "notes": ["Two nearby atoms of unlike elements, from among Rb, Si and Sn, were exchanged in a supercell of 90 atoms that repeats every 10.1 Å, and all atoms were relaxed in the fixed cell.", "Only the neutral defect was calculated, though in a crystal with a gap a charged one may cost less.", "The values leave out spin–orbit coupling.", "The remaining notes are on the crystal's structure and ground state.", "The gap in r²SCAN is typically 20 to 30% too narrow, by our tests."], "structure": {"cell": {"a": 7.002, "c": 10.079}, "sites": [["Rb", "4f", "1/3", "2/3", 0.0595], ["Sn", "2b", 0, 0, 0], ["Si", "6h", 0.3834, 0.1369, 0.25], ["O", "6h", 0.4959, 0.4073, 0.25], ["O", "12i", 0.0322, 0.7769, 0.6141]], "relaxed_in": "r²SCAN", "starting_structure": "a measured one from the Crystallography Open Database"}, "values": {"energy_to_exchange_two_nearby_atoms_eV": 2.79}, "ground_state": {"method": "r²SCAN", "program": "dft", "energy_above_hull_meV_per_atom": 0, "magnetic_order": "none"}, "notes_on_the_results": {"notes": ["The cheapest pair that stays exchanged is Si–Sn (3.45 Å), whose exchange takes 2.79 eV.", "The mean distance to the atoms that were nearest to each site goes from 1.63 to 1.98 Å with Sn on Si's site (4 O, which end at 1.92 to 2.11 Å) and from 2.04 to 1.88 Å with Si on Sn's site (6 O, which end at 1.68 to 2.57 Å). Those atoms are each site's nearest before the swap, and needn't be so afterwards. The distances that shorten by 0.4 Å or more, to under 3.6 Å, are 1 O–Sn from 3.53 to 2.15 Å, 1 Si–Sn from 4.08 to 3.40 Å, 1 O–Sn from 3.97 to 3.32 Å, 1 O–Sn from 4.04 to 3.56 Å, 1 O–Si from 3.53 to 3.08 Å, 3 O–O from 2.90 to 2.47 Å and 11 more, which may include new bonds. In all, 1 Sn and 2 O move by 0.7 to 0.8 Å.", "The crystal's gap in r²SCAN is 4.86 eV, and the swap leaves no level deep in it, and no free electrons or holes. Its filled levels lie up to about 0.2 eV above the valence band.", "A learned potential (PET-OMat) gave DFT its first guess. It also pushed the atoms around this pair to look for other minima, and the lowest that it reached in that way led DFT to the form that counts. Also relaxed: Si–Sn (3.45 Å) from its first guess, 0.10 eV higher. Rb–Si (3.58 Å) doesn't count, since on relaxing one of the two atoms goes back to its own site. Further pairs were relaxed only with that potential, which puts Rb–Sn (4.09 Å) and Rb–Si (3.67 Å) higher, though it can misrank them."]}, "run_times": {"this_property": ["The learned potential PET-OMat, relaxations of a supercell with an antisite pair (90 atoms, 4 defect positions): 4.8 min on 16 vCPUs (AMD EPYC).", "r²SCAN relaxation in a fixed cell, 4 runs (90 atoms, 2×2×2 k-mesh): from 41 s (5 steps) to 2.7 min (43 steps) on 16 vCPUs (AMD EPYC), summing to 4.8 min.", "r²SCAN single point, 8 runs (90 atoms): from 41 s (2×2×2 k-mesh, spin-polarised) to 61 s (3×3×3 k-mesh) on 16 vCPUs (AMD EPYC), summing to 6.7 min.", "r²SCAN single point, 2 runs (30 atoms): 16 s (24 k-points) and 20 s (81 k-points) on 4 vCPUs (AMD EPYC).", "Together these used 4.4 vCPU-hours.", "Its runs, timed or not, include those on the perfect crystal."]}}